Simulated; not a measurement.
{"formula": "ThNiSi", "space_group": "I4_1md", "property": "phonon-limited electrical resistivity", "method": {"name": "Harmonic phonons and their coupling to the electrons by linear response in r²SCAN, without spin–orbit coupling, and then the Boltzmann equation, whose result our own script scales to the converged plasma energy", "program": "dft", "known_error": "In our tests it gave 0.35 to 1.6 times the measured resistivities of 37 compounds, and typically 0.85 times."}, "notes": ["The mesh of phonons stands for a supercell 11 Å wide. The electrons' smearing of 0.4 eV, with which the phonons were calculated, can hide a weak charge-density wave. For the sums over the Fermi surface, the phonons and their coupling were interpolated onto a much denser mesh.", "The resistivity that is given without an axis is the inverse of the conductivity's mean over directions, the mean free path is a mean too, and the plasma energy a root mean square.", "Spin fluctuations are left out, and if they are strong here they would add to the resistivity. Spin–orbit coupling is left out, which may matter with Th.", "In our tests on 20 superconductors, λ in r²SCAN was typically 1.5 times the value inferred from experiment."], "caution": "Some of these results are doubtful; see the notes after them.", "values": {"resistivity_300K_microohm_cm": 79, "resistivity_by_axis_300K_microohm_cm": {"a": 71, "c": 99}, "resistivity_rise_300K_percent_per_K": 0.36, "resistivity_77K_microohm_cm": 14, "resistivity_of_8nm_wire_along_best_of_three_axes_300K_microohm_cm": 87, "current_weighted_mean_free_path_300K_nm": 2.3, "drude_lifetime_300K_fs": 6.7, "electronic_thermal_conductivity_by_wiedemann_franz_300K_W_per_m_K": 9.3, "plasma_energy_eV": 3.1, "plasma_energy_by_axis_eV": {"a": 3.2, "c": 2.7}, "root_mean_square_fermi_speed_1e6_m_per_s": 0.3, "states_of_both_spins_at_fermi_level_per_eV_per_atom": 0.79, "electron_phonon_coupling_lambda": 0.61, "transport_electron_phonon_coupling": 0.62, "phonon_energy_below_which_half_of_the_transport_coupling_lies_meV": 11, "phonon_energy_below_which_half_of_the_resistivity_at_77K_lies_meV": 10}, "structure": {"cell": {"a": 4.085, "c": 13.956}, "sites": [["Th", "4a", 0, 0, 0], ["Ni", "4a", 0, 0, 0.4104], ["Si", "4a", 0, 0, 0.5801]], "relaxed_in": "r²SCAN", "starting_structure": "a calculated one from the Materials Project"}, "ground_state": {"method": "r²SCAN", "program": "dft", "energy_above_hull_meV_per_atom": 0, "magnetic_order": "none"}, "notes_on_the_results": {"notes": ["In μΩ cm, the resistivity is 1207 times the transport coupling, λ_tr, over the square of the plasma energy in eV, times 0.96 for how fully 300 K excites the phonons, and times 1.03 for the rest: the current favours the states that scatter least, and the bands change within kT of the Fermi level. The rise with temperature and the value at 77 K are by Ziman's formula, which at 77 K lay 10 to 80% above the full Boltzmann equation in our tests.", "The mean free path is so short that a real crystal's resistivity would begin to saturate, below the value given. The wire is a square one along a, the best of three directions at right angles, whose walls scatter every electron diffusely. Wires in other directions may differ: in our two tests on cubic metals, they gave up to 7% more in NiAl, and about twice as much in ReO₃.", "The mean free path isn't scaled to the converged plasma energy, and its convergence with the mesh for the Fermi surface wasn't checked. With an eighth of the points on the mesh for the Fermi surface, the resistivity comes out within 1%, and the wire's differs by under 1%. The full mesh's density of states is within 3% of the converged one. The phonons' own mesh wasn't refined. The phonons were calculated directly at none of the wavevectors that would double the primitive cell, so an instability there could be missed."]}, "run_times": {"this_property": ["r²SCAN single point, 2 runs (6 atoms): 9 s (72 k-points) and 24 s (800 k-points) on 4 vCPUs (Intel Xeon).", "r²SCAN relaxation (6 atoms, 400 k-points, 2 steps): 21 s on 4 vCPUs (Intel Xeon).", "r²SCAN DFPT electron–phonon coupling with its ground state, Boltzmann resistivity and Eliashberg equations (6 atoms, 243 k-points, 9-point q-mesh, 4,608-point fine k- and q-mesh): 65 min on 16 vCPUs (Intel Xeon).", "Together these used 17 vCPU-hours."]}}